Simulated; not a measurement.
{"formula": "Y2Fe5B4", "space_group": "Fmmm", "property": "optical response and colour of a metal", "method": {"name": "r²SCAN", "program": "dft", "known_error": "In our tests on 21 metals, its reflectance near 633 nm missed the measured one by 4 percentage points in the median, but by 19 to 28 in copper, TiN and AuAl₂, and in an earlier test by 38 in VN."}, "notes": ["The spectrum is that of independent particles, without local fields or spin–orbit coupling. The free electrons' damping isn't calculated, but taken as 0.1 eV. The transitions between bands are smeared by 0.1 eV, and their lifetimes, which would smooth peaks and dips, are left out.", "A reflectance is a flat surface's at normal incidence, and the colour is that of its mirror reflection in daylight. They and ε are means over polarisations. The film is free-standing and has that mean ε, and the sunlight is AM1.5G. The sphere is far smaller than the wavelength, and a value for a range is a mean over photon energy.", "These are the figures of the magnetic order that is given, and can change much with that order. The plasma energy and colour can be far off if the moments are false.", "The lowest plasmon is taken as the first energy at which ε₁ rises through zero with an ε₂ under 2, or under 5 if that zero is sharp. The strongest peak of energy loss can lie far higher. Over 8 eV ε₁ often grazes zero, so the plasmon can be many eV wide, and another zero could have counted. Its energy hasn't been tested against measurement.", "The remaining notes are on the crystal's structure and ground state.", "r²SCAN puts the magnetic metals Cr, Fe and Co too low in energy beside many of their compounds, so one that has been made can seem unstable, most of all where that element is among its competing phases.", "r²SCAN can give a metal moments that are too large, or that the real one lacks, and can choose the wrong order."], "caution": "The crystal's structure or ground state is in some doubt; see the notes after the results.", "structure": {"cell": {"a": 5.105, "b": 9.426, "c": 10.877}, "sites": [["Y", "8i", 0, 0, 0.3504], ["Fe", "4a", 0, 0, 0], ["Fe", "8e", 0.25, 0.25, 0], ["Fe", "8f", 0.25, 0.25, 0.25], ["B", "16m", 0, 0.1577, 0.1356]], "relaxed_in": "r²SCAN", "starting_structure": "a calculated one from the Open Quantum Materials Database"}, "values": {"unscreened_plasma_energy_of_free_electrons_eV": 2.4, "least_unscreened_plasma_energy_over_polarisations_eV": 1.97, "polarisation_of_plasmon_and_onset": "along b", "lowest_plasmon_eV": 16.47, "interband_onset_eV": null, "reflectance_percent": {"450 nm": 45, "550 nm": 46, "633 nm": 47, "650 nm": 48}, "permittivity_at_633_nm": {"ε1": 4.2, "ε2": 16}, "interband_ε2": {"0.5 eV": 36, "0.75 eV": 37, "1 eV": 31, "1.25 eV": 26, "1.5 eV": 22, "2 eV": 16, "3 eV": 13, "5 eV": 8.6}, "colour_CIELAB": {"L*": 74, "a*": -1, "b*": 1, "C*": 1}, "sunlight_absorbed_by_an_opaque_piece_percent": 49, "daylight_through_a_10_nm_film_percent": 28, "width_of_hyperbolic_range_eV": 0.0, "absorption_of_a_small_sphere_in_water_um2_per_um3": {"400 to 700 nm": 15, "700 to 1350 nm": 5.3}, "mean_interband_ε2_from_800_to_2500_nm": 31}, "ground_state": {"method": "r²SCAN", "program": "dft", "energy_above_hull_meV_per_atom": 55, "magnetic_order": "ferrimagnetic", "kind_of_order_is_decided_in_this_method": false}, "notes_on_the_results": {"notes": ["The free electrons' plasma energy is 2.40 eV (2.4 along a, 2.7 along b and 2.0 along c). The plasmon is given for light polarised along b, where the crystal conducts best. That polarisation's ε₁ first rises through zero at 0.38 eV, but with an ε₂ of 42 that is too damped to count as a plasmon. The lowest zero that is sharp, or has little loss, is the plasmon at 16.47 eV.", "Up to 8 eV, the mean ε₂ of the transitions between bands has a local peak of 42 at 0.6 eV. For light polarised along b, the ε₂ of the transitions between bands is already over 1 at 0.3 eV, the lowest energy that is looked at, so no onset is given. A clear window, in which it stays under 1 just above the plasmon, is looked for only where the plasmon lies under 5 eV.", "At 633 nm, by axis, ε is 3.9 + 15i along a, −0.11 + 14i along b and 8.7 + 20i along c. Depending on the polarisation, it reflects 45% along a, 48% along b and 49% along c, a contrast of 4 points.", "The absorption of a small sphere of it in water has no strong, clear peak between 0.5 and 5 eV, but rises to 47 μm² per μm³ by 5 eV. The sphere's plasmon needs ε₁ near −3.5 and a small ε₂.", "From 6.75 eV to 7.31 eV, ε₁ is negative for one polarisation and positive for another, and that is the widest of several such stretches. But to count as hyperbolic it has to be larger in size than ε₂ in both, and no such range is 0.05 eV wide. Within that stretch it comes nearest at 6.91 eV, where ε is 0.91 + 7.2i along a, −0.91 + 7.4i along b and −0.75 + 7.9i along c.", "The remaining notes are on the crystal's structure and ground state.", "The magnetic order is undecided, since the lowest states are too close to rank with confidence."]}, "run_times": {"this_property": ["r²SCAN single point with independent-particle optics (11 atoms, 768 k-points, 78 empty bands, k·p interpolation between the k-points, spin-polarised): 16 min on 16 vCPUs (AMD EPYC)."]}}